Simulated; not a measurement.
{"formula": "Li2SrPbO4", "space_group": "I-42m", "property": "relaxed structure and formation energy", "method": {"name": "r²SCAN", "program": "dft", "known_error": "On oxides and halides in our tests, it missed measured formation enthalpies by 0.07 eV per atom and volumes by 1% on average. Its competing phases and elements may have used any of our builds. Put on one zero, their energies agreed within 0.13 meV per atom in nine of ten, but about one magnetic run in fifty ended in another state."}, "notes": ["A learned potential took the relaxation's first steps, and DFT finished it. No distortion of lower symmetry was looked for, except any that an order of spins or orbitals brings, so the crystal may be unstable against one.", "The values with spin–orbit coupling rest on a further run, with no atom moved. All the others leave it out. In our tests on four compounds of Pb, formation energies lay 0.12 eV per atom below measured enthalpies on average without the coupling, and 0.03 below with it.", "The hull is built from a list of measured and predicted phases of these elements, in the same method. Most of those were relaxed by a learned potential and then loosely by DFT, which in a few left the potential's cell as it was.", "Without spin–orbit coupling, which lowers free atoms of Tl, Pb, Bi and Po, the cohesive energy is too high.", "The formation energy is relative to bcc Li, fcc Sr (ferromagnetic in r²SCAN, unlike the real metal; the moments lower that metal by about 8 meV per Sr atom), fcc Pb and O₂ molecules.", "Our list of phases has no other structure of this formula, so none was compared.", "The gap in r²SCAN is typically 20 to 30% too narrow, by our tests."], "structure": {"cell": {"a": 5.496, "c": 6.965}, "sites": [["Li", "4d", 0, 0.5, 0.25], ["Sr", "2a", 0, 0, 0], ["Pb", "2b", 0, 0, 0.5], ["O", "8i", 0.218, 0.218, 0.3274]], "relaxed_in": "r²SCAN", "before_relaxation": {"source": "a calculated one, made by putting other elements into a structure from the Materials Project or the Crystallography Open Database and relaxing it with the learned potential PET-OMat", "space_group": "I-42m", "cell": {"a": 5.533, "c": 7.159}, "sites": [["Li", "4d", 0, 0.5, 0.25], ["Sr", "2a", 0, 0, 0], ["Pb", "2b", 0, 0, 0.5], ["O", "8i", 0.2197, 0.2197, 0.3306]]}}, "values": {"formation_energy_eV_per_atom": -1.947, "energy_above_hull_meV_per_atom": 27, "cohesive_energy_eV_per_atom": 4.34, "band_gap_eV": 2.09, "gap_is_direct": true, "least_direct_gap_eV": 2.09, "density_g_per_cm3": 5.88, "volume_Å3_per_atom": 13.15, "magnetic_order": "none", "formation_energy_with_spin_orbit_eV_per_atom": -1.924, "band_gap_with_spin_orbit_eV": 2.1, "least_direct_gap_with_spin_orbit_eV": 2.1, "dimensions_of_bonding": 3, "is_polar": false, "nearest_neighbours_Å": {"Li–O": 2.03, "Pb–O": 2.08, "Sr–O": 2.5}, "neighbours": {"Li": "4 O at 2.03 Å [LiO₄, with angles of 94 and 149°]", "Sr": "8 O (4 at 2.50 and 4 at 2.84 Å) [distorted SrO₈ triangular dodecahedron]", "Pb": "4 O at 2.08 Å [PbO₄ tetrahedron]", "O": "2 Li at 2.03 Å, 1 Pb at 2.08 Å and 2 Sr at 2.50 and 2.84 Å"}, "shortest_distances_of_other_pairs_Å": {"Li–Sr": 3.25, "Li–Pb": 3.25, "Li–Li": 3.48, "Sr–Pb": 3.48}, "lowest_mixture_of_other_formulas": [{"formula": "Li4PbO4", "space_group": "Cmcm", "share_of_atoms": 0.562, "formation_energy_eV_per_atom": -1.742, "structure_is_from": "the Materials Project"}, {"formula": "Sr2PbO4", "space_group": "Pbam", "share_of_atoms": 0.438, "formation_energy_eV_per_atom": -2.272, "structure_is_from": "the Materials Project"}], "energy_above_that_mixture_meV_per_atom": 27}, "notes_on_the_results": {"notes": ["Through its 4 O, Li shares edges with 4 Sr, and corners with 4 Li (Li–O–Li 146°) and 4 Pb. Through its 8 O, Sr shares edges with 8 Li and 2 Pb, and corners with 8 Sr and 4 Pb. Through its 4 O, Pb shares edges with 2 Sr, and corners with 8 Li and 4 Sr.", "No moments survive from a start with parallel spins.", "The band gap is direct, at Γ."]}, "run_times": {"relaxation_and_ground_state": ["The learned potential PET-MAD, first guess at the structure, which DFT may not use (8 atoms): 12 s on 4 vCPUs (AMD EPYC).", "r²SCAN single point, 3 runs (8 atoms): from 5 s (75 k-points) to 9 s (7×7×7 k-mesh) on 4 vCPUs (Intel Xeon), summing to 22 s.", "r²SCAN relaxation (8 atoms, 5×5×5 k-mesh, 5 steps): 9 s on 4 vCPUs (Intel Xeon 6975P-C).", "r²SCAN single point with band energies, 2 runs (8 atoms, 5×5×5 k-mesh): 5 s (bands at 3 k-points) and 18 s (bands at 59 k-points) on 4 vCPUs (Intel Xeon).", "r²SCAN+SOC single point with band energies (8 atoms, 75 k-points, bands at 7 k-points): 10 s on 4 vCPUs (Intel Xeon 6975P-C).", "Together these used 5.1 vCPU-minutes."]}}